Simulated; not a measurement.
{"formula": "CaCu4Zn8", "space_group": "I4/mmm", "property": "optical response and colour of a metal", "method": {"name": "r²SCAN", "program": "dft", "known_error": "In our tests on 21 metals, its reflectance near 633 nm missed the measured one by 4 percentage points in the median, but by 19 to 28 in copper, TiN and AuAl₂, and in an earlier test by 38 in VN."}, "notes": ["The spectrum is that of independent particles, without local fields or spin–orbit coupling. The free electrons' damping isn't calculated, but taken as 0.1 eV. The transitions between bands are smeared by 0.1 eV, and their lifetimes, which would smooth peaks and dips, are left out.", "A reflectance is a flat surface's at normal incidence, and the colour is that of its mirror reflection in daylight. They and ε are means over polarisations. The film is free-standing and has that mean ε, and the sunlight is AM1.5G. The sphere is far smaller than the wavelength, and a value for a range is a mean over photon energy.", "r²SCAN puts the filled d bands of Cu too high, so any transitions from them begin too low, in a true metal by some tenths of an eV.", "The lowest plasmon is taken as the first energy at which ε₁ rises through zero with an ε₂ under 2, or under 5 if that zero is sharp. The strongest peak of energy loss can lie far higher. Over 8 eV ε₁ often grazes zero, so the plasmon can be many eV wide, and another zero could have counted. Its energy hasn't been tested against measurement."], "structure": {"cell": {"a": 8.703, "c": 4.931}, "sites": [["Ca", "2a", 0, 0, 0], ["Cu", "8f", 0.25, 0.25, 0.25], ["Zn", "8i", 0.3499, 0, 0], ["Zn", "8j", 0.2776, 0.5, 0]], "relaxed_in": "r²SCAN", "starting_structure": "a calculated one from the Open Quantum Materials Database"}, "values": {"unscreened_plasma_energy_of_free_electrons_eV": 5.54, "polarisation_of_plasmon_and_onset": "none, as they are those of the mean ε", "lowest_plasmon_eV": 12.49, "interband_onset_eV": null, "reflectance_percent": {"450 nm": 66, "550 nm": 73, "633 nm": 77, "650 nm": 78}, "permittivity_at_633_nm": {"ε1": -18, "ε2": 14}, "interband_ε2": {"0.5 eV": 168, "0.75 eV": 68, "1 eV": 50, "1.25 eV": 36, "1.5 eV": 21, "2 eV": 13, "3 eV": 8.6, "5 eV": 5.3}, "plasmonic_quality_−ε1/ε2_at_633_nm": 1.3, "colour_CIELAB": {"L*": 89, "a*": -1, "b*": 6, "C*": 6}, "sunlight_absorbed_by_an_opaque_piece_percent": 22, "daylight_through_a_10_nm_film_percent": 27, "width_of_hyperbolic_range_eV": 0.0, "absorption_of_a_small_sphere_in_water_um2_per_um3": {"400 to 700 nm": 18, "700 to 1350 nm": 2.2}, "mean_interband_ε2_from_800_to_2500_nm": 57}, "ground_state": {"method": "r²SCAN", "program": "dft", "energy_above_hull_meV_per_atom": 12, "magnetic_order": "none"}, "notes_on_the_results": {"notes": ["The free electrons' plasma energy is 5.54 eV (5.6 across c and 5.5 along c). With the transitions between bands, the lowest plasmon lies at 12.49 eV, where the mean ε₁ rises through zero and ε₂, with the free electrons' part, is 0.99.", "The mean ε₂ of the transitions between bands is already over 1 at 0.3 eV, the lowest energy that is looked at, so no onset is given. A clear window, in which it stays under 1 just above the plasmon, is looked for only where the plasmon lies under 5 eV.", "At 633 nm, depending on the polarisation, it reflects 76% across c and 80% along c, a contrast of 4 points.", "The absorption of a small sphere of it in water has no strong, clear peak between 0.5 and 5 eV, but rises to 101 μm² per μm³ by 5 eV. The sphere's plasmon needs ε₁ near −3.5 and a small ε₂."]}, "run_times": {"this_property": ["r²SCAN single point with independent-particle optics (13 atoms, 320 k-points, 80-point k-mesh for the optics, 155 bands, k·p interpolation between the k-points): 77 s on 4 vCPUs (AMD EPYC)."]}}